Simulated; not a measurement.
{"material": "amorphous SiO₂/largely crystalline HfO₂ with an oxide layer of 75% Y and 25% Tl", "family": "dipole layers between amorphous silica and largely crystalline hafnia", "design": {"dopant": "Tl", "codopant": "Y", "share": 75}, "added_cations_1e14_per_cm2": {"Tl": 1.81, "Y": 5.44}, "method": "Learned potentials made this structure. NEP89 quenched the two films, and PET-MAD relaxed them, and then, with every mass set to 25 u, melted the middle of the stack at 5000 K, held it at 3200 K for 4.5 ps, cooled it to 1400 K in 9 ps and then to 100 K, and relaxed it. r²SCAN at 500 eV (PAW, Γ point, dipole correction) then relaxed it for up to 12 steps, towards 0.12 eV/Å. Atoms tagged 0 stayed where the potentials put them, and those tagged 2 moved as one body. The undoped stacks' and crystalline oxides' values were calculated beforehand in the DFT code, with the same PAW files. A threshold shift is the vacuum step of a blank, which is the same stack with a layer of HfO₂, less this stack's.", "check_against_measurements": "This method missed its check: for six elements, differences between mean shifts were 0.32 V off, where 0.25 was allowed and predicting no change gives 0.44. That supports a large change's direction, and not its size. The other quantities are unchecked. No measured shift was compared for Tl. Measured with Y alone, in other stacks: −0.14 V for 0.1 nm of its oxide, and −0.22 V for 0.7 nm (Zheng et al., IEEE Transactions on Electron Devices, 2022).", "limits": "There is no silicon channel, gate metal or fixed charge, and the layer was put at the interface by hand. The potentials have no explicit long-range electrostatics. PET-MAD's energies favour large dipoles more than r²SCAN's do, so it probably exaggerates differences between layers. The slab's free faces can set its gap. The melt's height is fixed by an assumed volume for each oxide, which the added thickness mostly repeats.", "note": "This is one small glass. Its step scatters from glass to glass by 0.6 to 1.2 V, depending on the layer, so only the mean of many is a prediction. A state's shares are as the DFT code divides it among the atoms, and another division would give other shares.", "zero_of_the_shifts": "The blank only adds HfO₂ to HfO₂, which should shift nothing, yet its vacuum step lies 0.26 ± 0.05 V from that of the stack with no layer, for an unknown cause. So the zero of these shifts is unsure by about that much, and those from the blank were mostly more negative than the measured ones.", "threshold_shift_of_all_cells_V": {"mean": -0.614, "standard_error": 0.071, "cells": 126, "mean_from_the_stack_with_no_layer": -0.345}, "r2SCAN": {"vacuum_step_hafnia_less_silica_eV": 1.128, "slab_gap_eV": 2.908, "highest_filled_state_shares": {"Si": 0.01, "O": 0.95, "Hf": 0.03, "Y": 0.02, "Tl": 0.0}, "lowest_empty_state_shares": {"Si": 0.06, "O": 0.44, "Hf": 0.0, "Y": 0.0, "Tl": 0.5}, "threshold_shift_V": -2.532, "largest_force_left_eV_per_angstrom": 0.059, "dopants": {"Tl": {"effective_coordination_number": 5.37, "oxygen_bond_angstrom": 2.8, "share_of_its_oxygens_on_Si": 0.83, "share_of_its_oxygens_on_Hf": 0.17}, "Y": {"effective_coordination_number": 5.0, "oxygen_bond_angstrom": 2.269, "share_of_its_oxygens_on_Si": 0.4, "share_of_its_oxygens_on_Hf": 0.68}}, "Si_O_Si_bridges": 41, "oxygens_on_one_Si": 14, "O_O_bonds": 0}, "structure_from_the_learned_potentials": {"cell_angstrom": [10.5, 10.5, 29.0], "elements": "Si O Si O O Si Si O Si O O O O Si O Si O O O O Si O Si O O Si Si Si O O O O Si O O Si O O O Si O O O Si O Si O O O O O O O Si Si O O O O O O O Si Si Si O Si O O Si O O O Hf O O O Hf Hf O Hf O O O O O O O O O O Hf O O O Hf O O O Hf O O O O O Hf O O O Hf O Hf O Hf Hf O Hf O O O O O Hf Hf O Hf Hf O O O Hf O Hf Hf O O Hf O O O Hf O Hf Hf O Y O O O Y O O Y Y Y Tl O Tl O O O Y", "tags": "000011000110111111111010000111101010110101001101010011001110000000001100122111212212122122211111112122112221221221221211122211112212211221222111111111111111111111", "positions_angstrom": [[4.75, 7.036, 8.647], [2.42, 5.132, 5.902], [0.911, 1.338, 6.166], [9.968, 1.146, 5.397], [8.179, 1.292, 11.954], [7.156, 5.478, 9.312], [4.015, 5.354, 6.279], [6.361, 6.863, 8.857], [9.177, 10.267, 5.83], [10.019, 7.25, 9.388], [5.754, 0.294, 11.809], [8.077, 5.046, 8.0], [7.435, 6.841, 16.998], [4.248, 0.698, 11.251], [5.876, 4.657, 9.754], [9.899, 5.999, 10.511], [3.27, 4.219, 10.124], [10.155, 6.568, 11.94], [4.537, 0.902, 9.569], [1.76, 8.785, 9.828], [1.943, 4.822, 9.349], [4.184, 5.686, 7.888], [2.991, 8.369, 10.856], [8.884, 2.545, 8.112], [4.571, 6.675, 5.491], [6.017, 2.934, 6.254], [1.333, 4.062, 6.495], [6.783, 1.398, 11.22], [0.465, 4.806, 10.098], [4.626, 4.762, 12.214], [4.038, 6.364, 14.238], [9.097, 10.41, 7.47], [10.327, 2.952, 13.908], [2.568, 8.235, 5.51], [3.452, 9.78, 11.436], [8.727, 3.839, 7.139], [0.288, 0.334, 12.336], [7.127, 1.11, 9.635], [7.56, 3.459, 6.05], [5.759, 3.054, 16.373], [10.188, 4.301, 6.502], [5.755, 2.695, 11.168], [1.618, 2.688, 5.66], [0.97, 7.788, 8.863], [1.933, 6.424, 8.901], [9.795, 1.347, 11.609], [4.386, 8.223, 7.587], [10.124, 2.837, 12.246], [6.209, 0.022, 7.506], [9.87, 1.029, 9.958], [0.701, 8.116, 7.328], [10.209, 9.089, 5.31], [6.886, 4.238, 16.494], [2.671, 7.07, 13.739], [6.171, 10.5, 5.876], [0.667, 1.459, 7.766], [8.295, 5.611, 10.429], [3.412, 1.683, 12.213], [2.654, 7.468, 12.128], [5.818, 1.536, 5.415], [7.659, 10.104, 5.3], [1.819, 3.884, 8.017], [4.148, 8.184, 5.964], [5.887, 1.155, 8.616], [1.2, 8.951, 6.024], [4.926, 4.071, 5.862], [9.696, 1.158, 8.356], [5.078, 9.391, 5.375], [4.738, 3.677, 15.242], [4.816, 4.03, 10.836], [1.77, 10.483, 6.036], [5.759, 2.565, 7.825], [4.127, 4.194, 19.924], [4.402, 2.541, 23.275], [0.402, 9.545, 21.687], [6.823, 4.142, 19.977], [2.136, 2.386, 18.019], [8.282, 7.894, 18.507], [7.068, 7.791, 22.173], [1.731, 9.409, 17.801], [4.405, 6.04, 23.274], [3.259, 0.792, 23.697], [6.815, 0.95, 20.053], [5.701, 7.79, 23.645], [9.82, 3.02, 17.805], [0.404, 6.043, 21.687], [5.653, 9.544, 21.689], [0.697, 0.018, 15.618], [0.45, 4.291, 23.642], [8.178, 2.541, 21.884], [8.181, 6.041, 21.882], [10.008, 6.343, 13.922], [2.239, 8.401, 14.576], [4.588, 9.412, 17.898], [1.622, 5.83, 13.851], [5.811, 10.074, 16.261], [4.343, 0.878, 19.372], [9.218, 5.946, 18.692], [8.509, 4.291, 23.695], [0.488, 2.333, 19.263], [5.65, 2.542, 21.688], [3.261, 7.792, 23.696], [6.695, 7.853, 19.91], [4.413, 5.721, 17.661], [0.399, 2.54, 21.684], [9.654, 2.54, 23.272], [3.258, 4.292, 23.7], [9.909, 8.408, 14.35], [5.7, 4.29, 23.644], [9.657, 9.54, 23.275], [9.763, 8.11, 19.775], [9.654, 6.04, 23.272], [0.452, 0.792, 23.644], [3.096, 0.429, 17.755], [1.817, 4.291, 22.171], [2.931, 9.542, 21.885], [0.638, 9.558, 19.541], [5.653, 6.041, 21.687], [9.992, 0.576, 18.79], [10.179, 6.614, 15.99], [1.361, 4.242, 19.956], [8.511, 0.793, 23.699], [4.404, 9.542, 23.274], [7.067, 0.791, 22.174], [3.914, 0.471, 15.967], [8.144, 8.156, 15.432], [0.714, 8.582, 15.994], [1.645, 5.755, 17.951], [2.928, 2.542, 21.886], [2.932, 6.04, 21.885], [2.98, 4.318, 18.313], [5.701, 0.793, 23.646], [1.817, 0.791, 22.17], [0.532, 6.198, 19.528], [9.414, 8.876, 17.06], [8.179, 9.542, 21.891], [1.819, 7.791, 22.171], [1.741, 7.77, 20.086], [8.51, 7.788, 23.699], [0.452, 7.793, 23.643], [7.067, 4.291, 22.171], [1.699, 0.734, 20.065], [5.76, 9.814, 19.501], [5.519, 2.585, 19.651], [6.471, 1.603, 16.374], [9.162, 0.838, 16.536], [4.822, 3.028, 17.743], [9.845, 4.41, 14.46], [1.461, 2.687, 14.104], [5.622, 5.838, 19.469], [7.692, 10.092, 15.362], [9.452, 1.952, 14.78], [3.242, 4.037, 13.712], [9.047, 4.812, 16.769], [1.837, 0.467, 13.76], [6.12, 7.333, 12.559], [5.949, 8.269, 15.357], [8.324, 7.52, 7.093], [7.088, 9.649, 17.982], [4.156, 7.534, 10.051], [7.933, 6.556, 14.18], [5.562, 6.064, 15.841]]}, "structure_after_r2SCAN": {"cell_angstrom": [10.5, 10.5, 29.0], "elements": "Si O Si O O Si Si O Si O O O O Si O Si O O O O Si O Si O O Si Si Si O O O O Si O O Si O O O Si O O O Si O Si O O O O O O O Si Si O O O O O O O Si Si Si O Si O O Si O O O Hf O O O Hf Hf O Hf O O O O O O O O O O Hf O O O Hf O O O Hf O O O O O Hf O O O Hf O Hf O Hf Hf O Hf O O O O O Hf Hf O Hf Hf O O O Hf O Hf Hf O O Hf O O O Hf O Hf Hf O Y O O O Y O O Y Y Y Tl O Tl O O O Y", "tags": "000011000110111111111010000111101010110101001101010011001110000000001100122111212212122122211111112122112221221221221211122211112212211221222111111111111111111111", "positions_angstrom": [[4.75, 7.036, 8.647], [2.42, 5.132, 5.902], [0.911, 1.338, 6.166], [9.968, 1.146, 5.397], [8.197, 1.177, 11.938], [7.145, 5.464, 9.309], [4.015, 5.354, 6.279], [6.361, 6.863, 8.857], [9.177, 10.267, 5.83], [10.003, 7.228, 9.318], [5.721, 0.305, 11.786], [8.077, 5.046, 8.0], [7.371, 6.806, 16.793], [4.228, 0.728, 11.213], [5.86, 4.638, 9.696], [9.889, 5.999, 10.467], [3.269, 4.205, 10.112], [10.186, 6.645, 11.845], [4.528, 0.919, 9.539], [1.755, 8.816, 9.785], [1.941, 4.817, 9.353], [4.184, 5.686, 7.888], [2.977, 8.408, 10.824], [8.884, 2.545, 8.112], [4.571, 6.675, 5.491], [6.017, 2.934, 6.254], [1.333, 4.062, 6.495], [6.803, 1.371, 11.22], [0.447, 4.797, 10.068], [4.668, 4.778, 12.162], [3.969, 6.333, 14.123], [9.097, 10.41, 7.47], [10.279, 2.926, 13.828], [2.568, 8.235, 5.51], [3.423, 9.82, 11.416], [8.727, 3.839, 7.139], [0.352, 0.312, 12.303], [7.126, 1.076, 9.628], [7.56, 3.459, 6.05], [5.687, 3.011, 16.175], [10.188, 4.301, 6.502], [5.838, 2.71, 11.144], [1.618, 2.688, 5.66], [0.97, 7.788, 8.863], [1.933, 6.424, 8.908], [9.815, 1.281, 11.598], [4.386, 8.223, 7.587], [10.09, 2.803, 12.164], [6.209, 0.022, 7.506], [9.869, 0.984, 9.94], [0.701, 8.116, 7.328], [10.209, 9.089, 5.31], [6.833, 4.168, 16.315], [2.606, 7.032, 13.638], [6.171, 10.5, 5.876], [0.667, 1.459, 7.766], [8.289, 5.598, 10.418], [3.43, 1.783, 12.119], [2.62, 7.465, 12.044], [5.818, 1.536, 5.415], [7.659, 10.104, 5.3], [1.819, 3.884, 8.017], [4.148, 8.184, 5.964], [5.887, 1.155, 8.616], [1.2, 8.951, 6.024], [4.926, 4.071, 5.862], [9.696, 1.158, 8.356], [5.078, 9.391, 5.375], [4.694, 3.638, 15.034], [4.838, 4.004, 10.814], [1.77, 10.483, 6.036], [5.759, 2.565, 7.825], [4.103, 4.162, 19.695], [4.384, 2.51, 23.034], [0.384, 9.514, 21.446], [6.804, 4.098, 19.718], [2.065, 2.368, 17.778], [8.232, 7.844, 18.305], [7.05, 7.76, 21.931], [1.675, 9.367, 17.595], [4.386, 6.009, 23.033], [3.241, 0.761, 23.456], [6.781, 0.911, 19.792], [5.683, 7.759, 23.404], [9.728, 2.985, 17.643], [0.386, 6.012, 21.446], [5.634, 9.513, 21.447], [0.6, -0.013, 15.48], [0.431, 4.26, 23.4], [8.16, 2.51, 21.642], [8.162, 6.011, 21.64], [9.952, 6.327, 13.812], [2.173, 8.353, 14.476], [4.504, 9.427, 17.652], [1.567, 5.783, 13.689], [5.692, 10.044, 16.017], [4.3, 0.86, 19.153], [9.17, 5.925, 18.484], [8.49, 4.26, 23.454], [0.438, 2.307, 19.061], [5.631, 2.512, 21.447], [3.242, 7.761, 23.455], [6.657, 7.829, 19.676], [4.384, 5.672, 17.433], [0.381, 2.509, 21.443], [9.636, 2.509, 23.03], [3.24, 4.261, 23.458], [9.828, 8.373, 14.205], [5.682, 4.259, 23.403], [9.638, 9.509, 23.034], [9.717, 8.074, 19.557], [9.635, 6.009, 23.031], [0.434, 0.761, 23.403], [3.014, 0.417, 17.569], [1.799, 4.261, 21.93], [2.912, 9.511, 21.644], [0.587, 9.529, 19.335], [5.634, 6.01, 21.446], [9.941, 0.541, 18.589], [10.198, 6.587, 15.844], [1.34, 4.21, 19.716], [8.492, 0.762, 23.458], [4.386, 9.511, 23.032], [7.049, 0.76, 21.932], [3.739, 0.428, 15.697], [8.052, 8.169, 15.242], [0.643, 8.542, 15.875], [1.605, 5.732, 17.725], [2.909, 2.511, 21.645], [2.913, 6.009, 21.644], [2.937, 4.283, 18.095], [5.682, 0.762, 23.405], [1.798, 0.76, 21.928], [0.5, 6.174, 19.304], [9.322, 8.856, 16.859], [8.161, 9.511, 21.65], [1.801, 7.76, 21.929], [1.706, 7.748, 19.842], [8.492, 7.758, 23.457], [0.433, 7.762, 23.402], [7.048, 4.26, 21.929], [1.683, 0.699, 19.798], [5.71, 9.797, 19.266], [5.488, 2.555, 19.425], [6.362, 1.545, 16.162], [9.042, 0.794, 16.403], [4.732, 2.976, 17.519], [9.793, 4.392, 14.34], [1.408, 2.672, 14.041], [5.603, 5.795, 19.232], [7.593, 10.081, 15.128], [9.371, 1.948, 14.675], [3.179, 4.015, 13.568], [8.986, 4.76, 16.612], [1.881, 0.46, 13.81], [6.067, 7.358, 12.485], [5.864, 8.233, 15.116], [8.317, 7.584, 7.197], [7.001, 9.599, 17.713], [4.15, 7.58, 10.024], [7.877, 6.507, 14.023], [5.551, 6.004, 15.64]]}, "run_times": ["melt and quench of 2 cells with the learned potential PET-MAD, 64 runs (162 atoms): 1,993 to 5,493 s each on 4 vCPUs (AMD EPYC, Intel Xeon).", "r²SCAN relaxation, 126 runs (162 atoms): 98 to 1,571 s each on 16 vCPUs (AMD EPYC, Intel Xeon).", "HSE06 single point, 3 runs (162 atoms): 834 to 1,563 s each on 16 vCPUs (Intel Xeon)."]}